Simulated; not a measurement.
{"formula": "BeO", "space_group": "P6_3/m", "property": "elastic stiffness", "method": {"name": "r²SCAN, from the stresses under strains of about 1% with the atoms relaxed, at 0 K", "program": "dft", "known_error": "In our tests of r²SCAN on semiconductors and insulators without moments, the bulk modulus was typically 6% from the measured one (167 crystals), and the shear modulus 4%, mostly too high (57)."}, "notes": ["The constants are the independent ones, in Voigt's notation, with x along a and y in the plane of a and b.", "The first three moduli are a polycrystal's, as Hill's means of Reuss's and Voigt's bounds, and they give the sound speeds and the Debye temperature. The hydrostatic bulk modulus is a single crystal's, in the limit of zero pressure. The minimum conductivity is Cahill's estimate of what vibrations alone would carry in the same solid fully disordered, at high temperature, and isn't the crystal's.", "An elastically stable crystal can still have unstable vibrations.", "The remaining notes are on the crystal's structure and ground state.", "The gap in r²SCAN is typically 20 to 30% too narrow, by our tests."], "caution": "The crystal's structure or ground state is in some doubt; see the notes after the results.", "values": {"bulk_modulus_GPa": 181, "shear_modulus_GPa": 106, "young_modulus_GPa": 267, "poisson_ratio": 0.25, "elastically_stable": true, "elastic_constants_GPa": {"C11": 302, "C12": 112, "C13": 106, "C33": 384, "C44": 109}, "density_g_per_cm3": 2.57, "hydrostatic_bulk_modulus_GPa": 180, "bulk_modulus_bounds_GPa": [180, 182], "shear_modulus_bounds_GPa": [106, 107], "universal_anisotropy_index": 0.07, "bulk_over_shear_modulus": 1.7, "young_moduli_along_x_y_z_GPa": [248, 248, 330], "linear_compressibilities_along_x_y_z_per_TPa": [2.04, 2.04, 1.48], "longitudinal_sound_speed_km_per_s": 11.2, "transverse_sound_speed_km_per_s": 6.44, "mean_sound_speed_km_per_s": 7.15, "debye_temperature_K": 1060, "minimum_lattice_thermal_conductivity_W_per_m_K": 3.3}, "measured": ["Measured on BeO (P63mc): Debye temperature 1173 K.", "Measured on BeO (P63mc): Debye temperature 1173 K (approximate).", "Measured on BeO (P63mc): Debye temperature 1180 K (calorimetric).", "Measured on BeO (P63mc): Poisson's ratio 0.26 (ceramic).", "Measured on BeO (P63mc): Poisson's ratio 0.25 (ceramic, rough typical value).", "Measured on BeO (P63mc): Poisson's ratio 0.201 (isotropic average of measured elastic constants).", "Measured on BeO (phase not stated): Young's modulus 345 GPa (substrate ceramic with traces of glass).", "Measured on BeO (wurtzite, P63mc): Young's modulus 310 GPa (ceramic, 298 K).", "Measured on BeO (P63mc): bulk modulus 220.1 GPa (298 K, isothermal).", "Measured on BeO (P63mc): bulk modulus 224 GPa (polycrystal, 293 K).", "Measured on BeO (wurtzite, P63mc): bulk modulus 212 GPa (isothermal).", "Measured on BeO (wurtzite, P63mc): density 3.01 g/cm³ (X-ray density).", "Measured on BeO (P63mc): density 2.9 g/cm³ (293 K).", "Measured on BeO (alpha, hexagonal, P63mc): density 3 g/cm³.", "Measured on BeO (P63mc): longitudinal speed of sound 11.5 km/s (ceramic, Thermalox grade, sample density 2.84 g/cm3).", "Measured on BeO (P63mc): longitudinal speed of sound 12.16 km/s (298 K).", "Measured on BeO (P63mc): longitudinal speed of sound 11.44 km/s (ceramic, 99.9% pure, 0.6% porosity).", "Measured on BeO (bromellite, P63mc): shear modulus 162 GPa (298 K).", "Measured on BeO (P63mc): shear modulus 145 GPa (ceramic, sample density 2.84 g/cm3, not fully dense).", "Measured on BeO (P63mc): transverse speed of sound 7.03 km/s (ceramic, sample density 2.84 g/cm3, not fully dense).", "Measured on BeO (ZnO structure, P63mc): transverse speed of sound 7.35 km/s (polycrystal).", "Measured on BeO (P63mc): transverse speed of sound 7.3 km/s."], "structure": {"cell": {"a": 6.389, "c": 2.746}, "sites": [["Be", "6h", 0.0667, 0.4051, 0.25], ["O", "6h", 0.0907, 0.6866, 0.25]], "relaxed_in": "r²SCAN", "starting_structure": "a calculated one from the Alexandria database"}, "ground_state": {"method": "r²SCAN", "program": "dft", "energy_above_hull_meV_per_atom": 72, "magnetic_order": "none"}, "notes_on_the_results": {"notes": ["The remaining notes are on the crystal's structure and ground state.", "The crystal lies 72 meV per atom above another structure of this formula, a measured one (COD 9008861) in space group P6_3mc."]}, "run_times": {"this_property": ["r²SCAN relaxation in a fixed cell for the elastic constants, 2 runs (12 atoms, 275 k-points, 4 steps): 8 s each on 4 vCPUs (AMD EPYC).", "r²SCAN relaxation in a fixed cell for the elastic constants, 2 runs (12 atoms, 275 k-points, 4 steps): 10 to 11 s each on 16 vCPUs (AMD EPYC).", "Together these used 6.7 vCPU-minutes."]}}